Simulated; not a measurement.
{"formula": "MgCu2P2", "space_group": "P-3m1", "property": "electric field gradients and quadrupole couplings", "method": {"name": "r²SCAN", "program": "dft", "known_error": "In our tests on 74 crystals, 83 quadrupole couplings of various elements lay typically 10% from the measured ones, and within 25% four times in five, though small ones can be far off."}, "notes": ["The gradients are for atoms at rest. Vzz is the tensor's principal value of largest size. A coupling is the size of eQVzz/h, for the isotope's tabulated quadrupole moment Q (Stone, IAEA, INDC(NDS)-0833, 2021)."], "caution": "Some of these results are doubtful; see the notes after them.", "values": {"sites": {"Mg": {"Vzz_1e21_V_per_m2": -0.06, "asymmetry": 0.0, "isotope": "25Mg", "quadrupole_coupling_size_MHz": 0.303, "highest_NQR_line_MHz": 0.091}, "Cu": {"Vzz_1e21_V_per_m2": 0.47, "asymmetry": 0.0, "Vzz_axis": "along c (towards a neighbouring P)", "isotope": "63Cu", "quadrupole_coupling_size_MHz": 2.48, "highest_NQR_line_MHz": 1.24}, "P": {"Vzz_1e21_V_per_m2": -3.06, "asymmetry": 0.0}}}, "structure": {"cell": {"a": 3.727, "c": 6.5}, "sites": [["Mg", "1a", 0, 0, 0], ["Cu", "2d", "1/3", "2/3", 0.3852], ["P", "2d", "1/3", "2/3", 0.7448]], "relaxed_in": "r²SCAN", "starting_structure": "a calculated one from the Alexandria database"}, "ground_state": {"method": "r²SCAN", "program": "dft", "energy_above_hull_meV_per_atom": 95, "magnetic_order": "none"}, "notes_on_the_results": {"notes": ["At Cu, a coarser mesh of k-points changes the gradient by 15%.", "By Löwdin's projections, Cu's d orbitals hold 9.66 electrons, and dxy + dx²−y² − (dxz + dyz)/2 − dz² is +0.02, with z along the axis of Vzz. These counts move charge from anions to cations, so they compare only between sites with like neighbours, and to about 0.03 electron. A positive imbalance makes Vzz more positive, but uneven p orbitals, which aren't counted, often outweigh it.", "At Mg and P, a coarser mesh of k-points may change the gradient by up to a quarter, or by 0.04 × 10²¹ V/m² where it is small."]}, "run_times": {"this_property": ["r²SCAN single point with electric field gradients (5 atoms, 6,292 k-points): 13 s on 16 vCPUs (Intel Xeon).", "r²SCAN single point with electric field gradients (5 atoms, 2,890 k-points): 30 s on 4 vCPUs (Intel Xeon).", "r²SCAN single point (5 atoms, 1,352 k-points): 21 s on 4 vCPUs (Intel Xeon).", "Together these used 6.9 vCPU-minutes."]}}